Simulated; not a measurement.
{"formula": "Na2CuP", "space_group": "Cmcm", "property": "electric field gradients and quadrupole couplings", "method": {"name": "r²SCAN", "program": "dft", "known_error": "In our tests on 74 crystals, 83 quadrupole couplings of various elements lay typically 10% from the measured ones, and within 25% four times in five, though small ones can be far off."}, "notes": ["The gradients are for atoms at rest. Vzz is the tensor's principal value of largest size. A coupling is the size of eQVzz/h, for the isotope's tabulated quadrupole moment Q (Stone, IAEA, INDC(NDS)-0833, 2021)."], "structure": {"cell": {"a": 8.632, "b": 6.928, "c": 5.186}, "sites": [["Na", "8g", 0.1728, 0.3573, 0.25], ["Cu", "4a", 0, 0, 0], ["P", "4c", 0, 0.7398, 0.25]], "relaxed_in": "r²SCAN", "starting_structure": "a measured one from the Crystallography Open Database"}, "values": {"sites": {"Na": {"Vzz_1e21_V_per_m2": -0.54, "asymmetry": 0.12, "isotope": "23Na", "quadrupole_coupling_size_MHz": 1.35, "highest_NQR_line_MHz": 0.677}, "Cu": {"Vzz_1e21_V_per_m2": -9.79, "asymmetry": 0.23, "Vzz_axis": "towards a neighbouring P", "isotope": "63Cu", "quadrupole_coupling_size_MHz": 52.1, "highest_NQR_line_MHz": 26.3}, "P": {"Vzz_1e21_V_per_m2": -0.51, "asymmetry": 0.67}}}, "ground_state": {"method": "r²SCAN", "program": "dft", "energy_above_hull_meV_per_atom": 0, "magnetic_order": "none"}, "notes_on_the_results": {"notes": ["By Löwdin's projections, Cu's d orbitals hold 9.78 electrons, and dxy + dx²−y² − (dxz + dyz)/2 − dz² is +0.14, with z along the axis of Vzz. These counts move charge from anions to cations, so they compare only between sites with like neighbours, and to about 0.03 electron. A positive imbalance makes Vzz more positive, but uneven p orbitals, which aren't counted, often outweigh it.", "The remaining notes are on the crystal's structure and ground state.", "At its size, the gap in r²SCAN is typically 20 to 40% too narrow, by our tests, and can be under half the real one."]}, "run_times": {"this_property": ["r²SCAN single point with electric field gradients (8 atoms, 240 k-points): 10 s on 4 vCPUs (AMD EPYC).", "r²SCAN single point (8 atoms, 240 k-points): 6 s on 4 vCPUs (AMD EPYC).", "Together these used 64 vCPU-seconds."]}}